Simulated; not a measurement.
{"formula": "NbMo6Cr", "space_group": "Amm2", "property": "Bader charges", "method": {"name": "r²SCAN, with Bader's analysis of the density", "program": "our DFT code", "known_error": "In our tests on over 100 crystals, our DFT code's and VASP's mean charges of an element differed by 0.01 e in the median, and by about 0.3 e at most, in perchlorates, where our DFT code's match a calculation with all the electrons."}, "notes": ["Sites are numbered by element in the order of the structure's list, and are given only where an element's atoms differ by 0.05 e or more.", "A Bader charge is not an oxidation state: in a salt it's usually smaller, and in an alloy it also counts how the atoms share the space.", "Our own script averages the atoms' charges, and gives any maximum of the density on a bond between two like atoms of a non-metal or metalloid to those atoms.", "Electrons between the atoms, as in an electride, count as an atom's unless the density has a maximum there.", "The remaining notes are on the crystal's structure and ground state.", "r²SCAN puts the magnetic metals Cr, Fe and Co too low in energy beside many of their compounds, so one that has been made can seem unstable, most of all where that element is among its competing phases.", "r²SCAN can give a metal moments that are too large, or that the real one lacks, and can choose the wrong order."], "structure": {"cell": {"a": 4.436, "b": 8.883, "c": 6.281}, "sites": [["Nb", "2a", 0, 0, 0], ["Mo", "2a", 0, 0, 0.4955], ["Mo", "2b", 0.5, 0, 0.7437], ["Mo", "4d", 0, 0.2476, 0.2483], ["Mo", "4e", 0.5, 0.2496, 0.497], ["Cr", "2b", 0.5, 0, 0.2496]], "relaxed_in": "r²SCAN", "starting_structure": "a calculated one from the Alexandria database"}, "values": {"mean_charges_e": {"Nb": 0.66, "Mo": -0.14, "Cr": 0.18}, "charges_of_unlike_sites_e": {"Mo1": -0.08, "Mo2": -0.2, "Mo3": -0.18, "Mo4": -0.1}, "mean_basin_volumes_Å3": {"Nb": 14.2, "Mo": 16.2, "Cr": 12.4}}, "ground_state": {"method": "r²SCAN", "program": "our DFT code", "energy_above_hull_meV_per_atom": 74, "magnetic_order": "ferromagnetic"}, "run_times": {"this_property": ["Our DFT code, r²SCAN single point with Bader charges (8 atoms, 672 k-points, spin-polarised): 70 s on 16 vCPUs (AMD EPYC)."]}}